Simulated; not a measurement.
{"formula": "Ba2Rh2Sb", "space_group": "C2/c", "property": "electric field gradients and quadrupole couplings", "method": {"name": "r²SCAN+rVV10", "program": "dft", "known_error": "In our tests on 74 crystals, 83 quadrupole couplings of various elements lay typically 10% from the measured ones, and within 25% four times in five, though small ones can be far off."}, "notes": ["The gradients are for atoms at rest. Vzz is the tensor's principal value of largest size. A coupling is the size of eQVzz/h, for the isotope's tabulated quadrupole moment Q (Stone, IAEA, INDC(NDS)-0833, 2021).", "Spin–orbit coupling is left out, which can move the gradients at and beside Sb. In our tests it moved some heavy elements' by next to nothing, and Bi's in Bi₂Se₃ by over half."], "caution": "Some of these results are doubtful; see the notes after them.", "values": {"sites": {"Ba": {"Vzz_1e21_V_per_m2": -14.0, "asymmetry": 0.83, "isotope": "137Ba", "quadrupole_coupling_size_MHz": 80.0, "highest_NQR_line_MHz": 44.4}, "Rh": {"Vzz_1e21_V_per_m2": -6.46, "asymmetry": 0.77}, "Sb": {"Vzz_1e21_V_per_m2": -1.97, "asymmetry": 0.6, "Vzz_axis": "along b", "isotope": "121Sb", "quadrupole_coupling_size_MHz": 25.9, "highest_NQR_line_MHz": 7.32}}}, "structure": {"cell": {"a": 10.266, "b": 6.255, "c": 8.259, "beta": 101.93}, "sites": [["Ba", "8f", 0.1456, 0.1331, 0.1429], ["Rh", "8f", 0.1318, 0.3665, 0.4992], ["Sb", "4e", 0, 0.6064, 0.25]], "relaxed_in": "r²SCAN+rVV10", "starting_structure": "a calculated one from the Alexandria database"}, "ground_state": {"method": "r²SCAN+rVV10", "program": "dft", "energy_above_hull_meV_per_atom": 78, "magnetic_order": "none"}, "notes_on_the_results": {"notes": ["By Löwdin's projections, Sb's p orbital along the axis of Vzz holds 1.16 electrons, and the two across it 1.11 each on average. These counts move charge from anions to cations, so they compare only between sites with like neighbours, and to about 0.03 electron. In our tests an imbalance of under 0.2 electron followed the gradient poorly.", "At Ba and Rh, a coarser mesh of k-points may change the gradient by up to a quarter, or by 0.04 × 10²¹ V/m² where it is small.", "Where the asymmetry is near 1, Vzz's sign and axis say little."]}, "run_times": {"this_property": ["r²SCAN+rVV10 single point with electric field gradients, 2 runs (10 atoms): 30 s (784 k-points) and 48 s (1,568 k-points) on 16 vCPUs (AMD EPYC).", "r²SCAN+rVV10 single point (10 atoms, 320 k-points): 16 s on 16 vCPUs (AMD EPYC).", "Together these used 25 vCPU-minutes."]}}